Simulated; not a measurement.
{"formula": "Li3VO4", "space_group": "Pmn2_1", "property": "core-level shift in X-ray photoemission", "of": {"line": "V 2p", "reference": "vanadium, in space group 229"}, "method": {"name": "r²SCAN without spin–orbit coupling, with a core electron taken out of one atom in a supercell of 64 atoms, and the valence electrons relaxed (ΔSCF). Our own script subtracts the reference crystal's result", "program": "VASP 6.6.1, with our DFT code and pydefect 0.10.1 for a charged supercell's images", "known_error": "In our tests on 16 lines of oxides with a gap, 11 shifts were 0.4 to 1.5 eV above the measured ones, by 1.1 on average, and the others, which were Ti's and those of the narrow-gap Bi₂O₂Se, were up to 0.8 below them."}, "notes": ["The hole leaves the supercell charged. The screening part includes a correction of +0.78 eV for its periodic images, with the electrons' permittivity of 3.0 to 3.1 that our DFT code gives in r²SCAN.", "Counted from the valence band's top, as the known error's measurements of such crystals are too, a shift tells as much of that top as of the atom's charge. Counted from the Fermi level, as most spectra are, the line would lie higher by up to that top's real distance from the conduction band. The top is r²SCAN's, whose error differs between kinds of state, so a small shift between two crystals with unlike tops may be the functional's.", "A positive shift is a higher binding energy than the reference's. The initial-state part is from the level's depth in the ground state, and the screening part is positive where the hole is screened less well than in the reference. Satellites, vibrations and surfaces are left out.", "The level's depth is from the crystal's own cell, and the screening part from two runs of the supercell with the same settings, with the hole and without. There the hole's atom is a species of its own, and the others may have softer PAW files.", "The reference was calculated at its measured structure.", "The remaining notes are on the crystal's structure and ground state.", "In a chromate or an alkali metal's vanadate, the gap in r²SCAN can be too wide, as four were by 15 to 23% in our tests."], "structure": {"cell": {"a": 6.286, "b": 5.413, "c": 4.923}, "sites": [["Li", "2a", 0, 0.1675, 0], ["Li", "4b", 0.2475, 0.3322, 0.4996], ["V", "2a", 0, 0.8303, 0.4907], ["O", "2a", 0, 0.1313, 0.5988], ["O", "2a", 0, 0.8274, 0.1436], ["O", "4b", 0.2247, 0.6802, 0.6005]], "relaxed_in": "r²SCAN", "starting_structure": "a measured one from the Crystallography Open Database"}, "values": {"binding_energy_from_the_valence_band_top_eV": 514.24, "binding_energy_shift_eV": 2.14, "initial_state_part_eV": -0.37, "screening_part_eV": 2.51, "counted_from": "the valence band's top", "reference_counted_from": "the Fermi level"}, "ground_state": {"method": "r²SCAN", "program": "our DFT code", "energy_above_hull_meV_per_atom": 0, "magnetic_order": "none"}, "run_times": {"this_property": ["Our DFT code, r²SCAN DFPT permittivity and Born charges with their ground state (16 atoms, 72 k-points, further k-points of its own for the field's response): 24 s on 4 vCPUs (Intel Xeon Platinum 8488C).", "pydefect, image-charge correction: 1 s on 4 vCPUs (AMD EPYC).", "Its runs, timed or not, include those on its reference."]}}